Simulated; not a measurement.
{"formula": "Ge2SeI2", "space_group": "R-3m", "property": "refractive index and optical absorption", "method": {"name": "r²SCAN+rVV10 by independent particles, moved to HSE06's gap, without excitons, local fields, phonons or spin–orbit coupling", "program": "dft", "known_error": "In our tests on 54 crystals with direct gaps over 1.2 eV, it missed the refractive index measured below the gap by 3% on average, while Abbe numbers were about a quarter too high, and absorption near the edge was often only half the measured."}, "notes": ["Local fields would lower the index and the absorption most for light polarised perpendicular to its layers. In our tests on four layered semiconductors, that index less the one within the layers was 0.2 to 0.6 too high, so a large birefringence may be half the real one, and a small one many times too small or of the wrong sign. If p, d or f levels of I form a band edge, spin–orbit coupling mixes them, which can brighten a weak or forbidden transition, though not one that parity forbids.", "The onsets share the error of HSE06's gap. In our tests on 150 semiconductors to which it gave 1 to 4 eV, HSE06 missed the measured gap by 0.3 eV on average, and was up to about 1 eV too narrow in ionic ones.", "The remaining notes are on the crystal's structure and ground state.", "The gap in r²SCAN+rVV10 is typically 20 to 30% too narrow, by our tests."], "caution": "Some of these results are doubtful; see the notes after them.", "values": {"refractive_index_at_long_wavelengths": 3.62, "electronic_permittivity": 13.1, "refractive_index_at_589_nm": 4.81, "refractive_index_at_589_nm_by_polarisation": {"across c": 5.08, "along c": 4.25}, "birefringence_at_long_wavelengths": 0.317, "birefringence_at_589_nm": 0.834, "abbe_number": null, "onset_of_direct_absorption_at_1_per_μm_eV": 1.75, "onset_above_band_gap_eV": 0.29, "onset_of_direct_absorption_at_10_per_μm_eV": 2.06, "direct_absorption_at_589_nm_per_μm": 14, "efficiency_of_an_ideal_solar_cell_0.5_μm_thick_by_direct_absorption_percent": 24.7}, "structure": {"cell": {"a": 4.102, "c": 30.437}, "sites": [["Ge", "6c", 0, 0, 0.3842], ["Se", "3a", 0, 0, 0], ["I", "6c", 0, 0, 0.2228]], "relaxed_in": "r²SCAN+rVV10", "starting_structure": "a calculated one from the Alexandria database"}, "ground_state": {"method": "r²SCAN+rVV10", "program": "dft", "energy_above_hull_meV_per_atom": 46, "magnetic_order": "none"}, "notes_on_the_results": {"notes": ["Every transition is moved up by 0.29 eV, which makes the least direct gap 1.45 eV, as in HSE06. That is also its band gap.", "The transition across r²SCAN+rVV10's least direct gap, at Γ, is weak: its Kane energy 2|p|²/m is 0.58 eV, as a mean over polarisations (0.00 across c and 1.7 along c). The first transition at that point whose mean Kane energy is 1 eV or more lies 0.31 eV higher.", "The polarisations' onsets lie close together: their spread, from where one reaches 1 per μm to where all do, is 0.05 eV.", "Up to 8 eV, the mean ε₂, smoothed by 0.1 eV, has a peak of 26 at 3.5 eV.", "Light of 589 nm lies above the direct gap, so the index there is the real part of a complex one, which we haven't tested and which can change fast with the wavelength. The mean index rises by 0.8139 from 656 to 486 nm, for an Abbe number of 4.7, which doesn't count, since the crystal absorbs at or near those wavelengths.", "Sunlight (AM1.5G) offers 30.7 mA/cm² above the band gap of 1.45 eV, of which a film 500 nm thick on a mirror, with no reflection at its front, absorbs 23.3. With only the radiative loss of a perfect absorber with that gap, a film's efficiency would be 24.7%.", "Spin–orbit coupling, which is left out, narrows the least direct gap by 0.09 eV, and may move the onsets by as much.", "The remaining notes are on the crystal's structure and ground state.", "The crystal's relaxation moved far from the starting structure.", "The crystal's relaxation began in space group C2/m with 5 atoms in the primitive cell, and ended within 0.03 Å of the higher symmetry of space group R-3m."]}, "run_times": {"this_property": ["HSE06 single point with band energies (5 atoms, 120 k-points, bands at 3 k-points): 21 s on 16 vCPUs (AMD EPYC).", "r²SCAN+rVV10 single point with independent-particle optics (5 atoms, 120 k-points, 66 bands, k·p interpolation between the k-points): 19 s on 4 vCPUs (AMD EPYC).", "r²SCAN+rVV10 single point with independent-particle optics (5 atoms, 120 k-points, 1 k-point for the optics, 9 empty bands): 12 s on 4 vCPUs (AMD EPYC).", "Together these used 7.7 vCPU-minutes."]}}